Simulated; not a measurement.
{"formula": "Sr3BiO6", "space_group": "R-3", "property": "magnetocrystalline anisotropy and orbital moments", "method": {"name": "r²SCAN with spin–orbit coupling, by second variation with a local stand-in for r²SCAN's exchange–correlation kernel in the spins' response", "program": "dft", "known_error": "On 20 ferromagnetic metals in our tests, given their measured structures and orders, it had the measured easy direction for 15 and the anisotropy constant within a factor of two for 10, but another order can reverse its sign."}, "notes": ["These values belong to the calculated collinear order, which may well not be the real one, and another order would have others.", "The finest k-mesh has 1,728 points, with 98 empty bands and a smearing of 0.1 eV.", "The remaining notes are on the crystal's structure and ground state.", "r²SCAN can give a metal moments that are too large, or that the real one lacks, and can choose the wrong order."], "caution": "The crystal's structure or ground state is in some doubt; see the notes after the results.", "values": {"anisotropy_constant_MJ_per_m3": null}, "structure": {"cell": {"a": 6.211, "c": 14.778}, "sites": [["Sr", "3a", 0, 0, 0], ["Sr", "6c", 0, 0, 0.2706], ["Bi", "3b", 0, 0, 0.5], ["O", "18f", 0.0408, 0.2891, 0.5846]], "relaxed_in": "r²SCAN", "starting_structure": "a calculated one from the Alexandria database"}, "ground_state": {"method": "r²SCAN", "program": "dft", "energy_above_hull_meV_per_atom": 111, "magnetic_order": "ferromagnetic", "kind_of_order_is_decided_in_this_method": false}, "notes_on_the_results": {"notes": ["None of the figures below is given as a value, since it is an oxide or a halide that comes out as a metal, which is often false and then spoils the anisotropy.", "Spin–orbit coupling is added to the collinear state by second variation. In r²SCAN the spin moments within atomic spheres are O 0.16 μB. The net spin moment gives μ₀M = 0.07 T.", "The easy axis comes out as c. Spins at right angles to it, along a, cost 0.0127 meV per magnetic atom more, so K = 0.074 MJ/m³, to within about 0.025 from the k-points and their smearing.", "Orbital moments within atomic spheres, in second variation, with the spins along c and then along a, and positive where parallel to the atom's spin: O 0.002 and 0.002 μB.", "The remaining notes are on the crystal's structure and ground state.", "Another structure of this formula, one from Alexandria in space group R-3 too but with its atoms arranged differently, lies 19 meV per atom below the crystal.", "The crystal's carriers and moments are those of holes in its anions' p bands. A functional without exact exchange spreads such holes too far, and so can a hybrid on the same symmetric structure. A real crystal would probably trap them, on single anions or in bonds between two, and not be a magnetic metal."]}, "run_times": {"this_property": ["r²SCAN single point with force-theorem magnetic anisotropy, 2 runs (10 atoms, 6×6×6 k-mesh, spin-polarised): 22 s and 47 s (12×12×12 k-mesh for the non-self-consistent bands) on 16 vCPUs (AMD EPYC).", "pymatgen, Ewald sums of magnetic dipoles: 2 s on 4 vCPUs (AMD EPYC).", "Together these used 19 vCPU-minutes."]}}